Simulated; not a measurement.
{"formula": "Cs2CuCl3F", "space_group": "Immm", "property": "band gap", "method": {"name": "HSE06, without phonons or spin–orbit coupling", "program": "dft", "known_error": "In our tests on 44 magnetic insulators of 3d metals, HSE06 missed the measured gap, mostly an edge of absorption, by 0.7 eV on average, and was usually too wide."}, "notes": ["Whether the gap is direct is judged in the zone of the magnetic cell, which is twice as large as the crystal's primitive cell and folds its bands.", "Excitations within a partly filled d shell can absorb light far below this gap.", "The remaining notes are on the crystal's structure and ground state.", "r²SCAN+rVV10 can choose the wrong magnetic order, or give one to a crystal that really has none."], "structure": {"cell": {"a": 4.625, "b": 5.302, "c": 15.552}, "sites": [["Cs", "4i", 0, 0, 0.3696], ["Cu", "2a", 0, 0, 0], ["Cl", "2b", 0, 0.5, 0.5], ["Cl", "4i", 0, 0, 0.1451], ["F", "2d", 0.5, 0, 0.5]], "relaxed_in": "r²SCAN+rVV10", "starting_structure": "a calculated one from the Alexandria database"}, "values": {"band_gap_eV": 2.93, "gap_type": "indirect", "least_direct_gap_eV": 3.01, "sizes_of_the_largest_moments_within_atomic_spheres_μB": {"Cu": 0.64}}, "ground_state": {"method": "r²SCAN+rVV10", "program": "dft", "energy_above_hull_meV_per_atom": 84, "band_gap_eV": 0.83, "magnetic_order": "antiferromagnetic"}, "run_times": {"this_property": ["HSE06 single point with band energies (14 atoms, 3×3×3 k-mesh, bands at 8 k-points, spin-polarised): 26 s on 16 vCPUs (AMD EPYC)."]}}